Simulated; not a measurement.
{"formula": "Ba4AuGa", "space_group": "P4/mmm", "property": "Mössbauer parameters", "of": {"nucleus": "197Au"}, "method": {"name": "r²SCAN+rVV10", "program": "dft", "known_error": "Those of linear gold(I) were 11 to 38% too small, and those of square-planar gold(III) up to 1.9 mm/s off, most of all where the measured one is near zero. These runs use the DFT code's usual PAW data, as the ground state did."}, "notes": ["The hyperfine field rests on the calculated magnetic order, leaves out its orbital and dipolar parts, which can be as large, and isn't given as a value. It has hardly been tested at this nucleus, and may be several times off.", "Spin–orbit coupling is left out, which can move the gradients at and beside Au. In our tests it moved some heavy elements' by next to nothing, and Bi's in Bi₂Se₃ by over half.", "The gradients are those of the magnetic state, whose order, uneven filling of the orbitals or slight distortion can give a site a gradient or an asymmetry that the structure's symmetry forbids.", "The line was fitted to shifts from −1.47 to +2.45 mm/s, so one outside that range may be further off.", "The remaining notes are on the crystal's structure and ground state.", "r²SCAN+rVV10 can give a metal moments that are too large, or that the real one lacks, and can choose the wrong order."], "structure": {"cell": {"a": 4.055, "c": 15.345}, "sites": [["Ba", "2g", 0, 0, 0.375], ["Ba", "2h", 0.5, 0.5, 0.1213], ["Au", "1a", 0, 0, 0], ["Ga", "1d", 0.5, 0.5, 0.5]], "relaxed_in": "r²SCAN+rVV10", "starting_structure": "a calculated one from the Alexandria database"}, "values": {"sites": {"Au": {"isomer_shift_mm_per_s": null, "quadrupole_splitting_mm_per_s": 0.33, "Vzz_1e21_V_per_m2": 3.15, "asymmetry": 0, "Vzz_axis": "along c", "contact_hyperfine_field_T": null}}}, "ground_state": {"method": "r²SCAN+rVV10", "program": "dft", "energy_above_hull_meV_per_atom": 15, "magnetic_order": "ferromagnetic"}, "notes_on_the_results": {"notes": ["The parameters are for atoms at rest. Velocities are for the γ ray of 77.3 keV. The splitting has the sign of eQVzz, for the ground level's tabulated quadrupole moment Q of +547 mb (Stone, IAEA, INDC(NDS)-0833, 2021).", "At Au the isomer shift comes out as +7.23 mm/s.", "At Au, a coarser mesh of k-points changes the quadrupole splitting by 0.02 mm/s.", "At Au the calculation gives a contact hyperfine field of +10.1 T, counted as positive along the crystal's net spin moment.", "By Löwdin's projections in the DFT code, Au's d orbitals hold 9.69 electrons, and dxy + dx²−y² − (dxz + dyz)/2 − dz² is 0.00, with z along the axis of Vzz. These counts move charge from anions to cations, so they compare only between sites with like neighbours, and to about 0.03 electron. A positive imbalance makes Vzz more positive, but uneven p orbitals, which aren't counted, often outweigh it.", "The isomer shift is against a source in Pt, from the density at the nucleus by a straight line that is fitted to the measured shifts of 12 sites. It misses those by nearly a fifth of their range, so the shift isn't given as a value."]}, "run_times": {"this_property": ["r²SCAN+rVV10 single point with electric field gradients (6 atoms, 1,568 k-points, spin-polarised): 2.9 min on 4 vCPUs (Intel Xeon).", "r²SCAN+rVV10 single point with electric field gradients on a coarser k-mesh as a check (6 atoms, 726 k-points, spin-polarised): 2.7 min on 4 vCPUs (Intel Xeon).", "r²SCAN+rVV10 single point, 2 runs (6 atoms, 392 k-points, spin-polarised): 42 to 70 s each on 16 vCPUs (AMD EPYC).", "Together these used 52 vCPU-minutes."]}}